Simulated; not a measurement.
{"formula": "LuZn3", "space_group": "Pnma", "property": "optical response and colour of a metal", "method": {"name": "r²SCAN", "program": "dft", "known_error": "In our tests on 21 metals, its reflectance near 633 nm missed the measured one by 4 percentage points in the median, but by 19 to 28 in copper, TiN and AuAl₂, and in an earlier test by 38 in VN."}, "notes": ["The spectrum is that of independent particles, without local fields or spin–orbit coupling. The free electrons' damping isn't calculated, but taken as 0.1 eV. The transitions between bands are smeared by 0.1 eV, and their lifetimes, which would smooth peaks and dips, are left out.", "A reflectance is a flat surface's at normal incidence, and the colour is that of its mirror reflection in daylight. They and ε are means over polarisations. The film is free-standing and has that mean ε, and the sunlight is AM1.5G. The sphere is far smaller than the wavelength, and a value for a range is a mean over photon energy.", "The lowest plasmon is taken as the first energy at which ε₁ rises through zero with an ε₂ under 2, or under 5 if that zero is sharp. The strongest peak of energy loss can lie far higher. Over 8 eV ε₁ often grazes zero, so the plasmon can be many eV wide, and another zero could have counted. Its energy hasn't been tested against measurement."], "values": {"unscreened_plasma_energy_of_free_electrons_eV": 4.18, "least_unscreened_plasma_energy_over_polarisations_eV": 3.4, "polarisation_of_plasmon_and_onset": "along b", "lowest_plasmon_eV": 13.9, "interband_onset_eV": null, "reflectance_percent": {"450 nm": 57, "550 nm": 56, "633 nm": 60, "650 nm": 61}, "permittivity_at_633_nm": {"ε1": -5.5, "ε2": 21}, "interband_ε2": {"0.5 eV": 66, "0.75 eV": 40, "1 eV": 40, "1.25 eV": 33, "1.5 eV": 30, "2 eV": 20, "3 eV": 14, "5 eV": 6.6}, "plasmonic_quality_−ε1/ε2_at_633_nm": 0.26, "colour_CIELAB": {"L*": 80, "a*": 2, "b*": 0, "C*": 2}, "sunlight_absorbed_by_an_opaque_piece_percent": 38, "daylight_through_a_10_nm_film_percent": 22, "width_of_hyperbolic_range_eV": 0.0, "absorption_of_a_small_sphere_in_water_um2_per_um3": {"400 to 700 nm": 14, "700 to 1350 nm": 4.4}, "mean_interband_ε2_from_800_to_2500_nm": 39}, "structure": {"cell": {"a": 6.57, "b": 4.247, "c": 9.834}, "sites": [["Lu", "4c", 0.2215, 0.25, 0.1647], ["Zn", "4c", 0.0792, 0.25, 0.8533], ["Zn", "4c", 0.2812, 0.25, 0.4578], ["Zn", "4c", 0.4609, 0.25, 0.8964]], "relaxed_in": "r²SCAN", "starting_structure": "a calculated one from the Materials Project"}, "ground_state": {"method": "r²SCAN", "program": "dft", "energy_above_hull_meV_per_atom": 0, "magnetic_order": "none"}, "notes_on_the_results": {"notes": ["The free electrons' plasma energy is 4.18 eV (4.3 along a, 4.8 along b and 3.4 along c). The plasmon is given for light polarised along b, where the crystal conducts best. That polarisation's ε₁ first rises through zero at 2.97 eV, but with an ε₂ of 11 that is too damped to count as a plasmon. The lowest zero that is sharp, or has little loss, is the plasmon at 13.90 eV.", "For light polarised along b, the ε₂ of the transitions between bands is already over 1 at 0.3 eV, the lowest energy that is looked at, so no onset is given. A clear window, in which it stays under 1 just above the plasmon, is looked for only where the plasmon lies under 5 eV.", "At 633 nm, depending on the polarisation, it reflects 57% along a, 63% along b and 61% along c, a contrast of 6 points.", "The absorption of a small sphere of it in water has no strong, clear peak between 0.5 and 5 eV, but rises to 83 μm² per μm³ by 5 eV. The sphere's plasmon needs ε₁ near −3.5 and a small ε₂.", "From 2.98 eV to 3.85 eV, ε₁ is negative for one polarisation and positive for another, and that is the widest of several such stretches. But to count as hyperbolic it has to be larger in size than ε₂ in both, and no such range is 0.05 eV wide. Within that stretch it comes nearest at 3.16 eV, where ε is −8.1 + 15i along a, 1.4 + 12i along b and −9.8 + 9.8i along c."]}, "run_times": {"this_property": ["r²SCAN single point with independent-particle optics (16 atoms, 240 k-points, 120-point k-mesh for the optics, 225 bands, k·p interpolation between the k-points): 69 s on 16 vCPUs (AMD EPYC)."]}}